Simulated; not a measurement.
{"fragment": "cyclo[CH2CH2CH2CH2CH2]", "formula": "C5H10", "face": "Ni₂Al₃(10-11)", "about": "Part of a network of reactions for the thermal atomic layer deposition of Ni2Al3 on itself. The slab was cut from the crystal at rev-vdW-DF2's lattice (a = 4.023, c = 4.895 Å), and is 8.5 Å thick, with its lowest 56% of atoms held and Al outermost. In rev-vdW-DF2 it had the lowest surface energy of 27 endings of 9 low-index faces that aren't polar, each in its smallest cell, at chemical potentials midway between those of the film's equilibria with its two neighbouring solids. In rev-vdW-DF2's tests of this slab with Cl, CO and an adatom, a finer k-mesh than the energies' moved an energy of adsorption by up to 0.01 eV (0.9%), a wider cell (where the site was the same) by 0.01 eV (0.9%), and more held layers by 0.04 eV (2.9%), where the percentages are of those energies' mean size.", "method": "Plane-wave PAW DFT. rev-vdW-DF2 made the structures and vibrations, from starts that learned potentials proposed, and r²SCAN+rVV10, optB88-vdW and RPBE are single points on those structures. optB88-vdW is close kin to rev-vdW-DF2, so their agreement shows little, and RPBE has no dispersion, so it binds large fragments too weakly. A star marks what is adsorbed. Each fragment is alone in its cell on a clean face, where a film that grows is crowded and rough. Energies are electronic, with no zero-point energy unless they say so. The slab is Al60Ni30, with its lowest 50 atoms held, in a cell of 1.21 nm² by 27.5 Å, with a dipole correction. Its k-mesh is 2×2 shifted for structures and 3×3 for energies, which are extrapolated from a Gaussian smearing of 0.2 eV. Each energy had a search for lower electronic states. rev-vdW-DF2's also tested for a magnet, and the other methods have spin only where it found one. Free molecules and solids were relaxed in rev-vdW-DF2 too, in cells and meshes of their own, and each method has one cutoff for them and the slab. Atoms count as bonded within 1.22 times the sum of their covalent radii plus 0.1 Å, and hollows of different stacking aren't told apart. Wavenumbers are with the slab held still, so by the reduced mass the stretch of a bond to one of its atoms is too low, by up to about half where that atom is much the lighter.", "search": "The learned potential PET-MAD relaxed 112 starts, which were made by docking it at random sites. It then tried 96 changes to the lowest. Another learned potential relaxed 144 more starts. DFT relaxed 5 of the proposed structures.", "known_errors": ["Against 9 binding energies of H, O and small molecules on Ru, Rh and Ir, derived from measurements, the mean absolute error was 0.33 eV (29% of the mean size) in rev-vdW-DF2, 0.49 (43%) in r²SCAN+rVV10, 0.33 (29%) in optB88-vdW and 0.29 (25%) in RPBE. In rev-vdW-DF2, all of them were too strong. RPBE's error is mostly that of NH₃ and two alkanes, which it binds too weakly or not at all. In rev-vdW-DF2, 7 differences between them of over 0.2 eV (0.61 on average) were 25% off, and 100% had the right sign. So rev-vdW-DF2 missed our pass mark (0.2 eV and 25%, with differences under 50% off and 85% right in sign). Trends between faces are barely tested. No measured case had a halogen, a precursor or a large ligand, or was on Mo or a compound.", "A random 75 early fragments were searched again, about three times as hard and from another seed. In rev-vdW-DF2 that found a state over 0.1 eV lower (3% of a mean formation energy) in 6 of them, by at most 0.8 eV. The larger ones among them had had about 50 to 65 starts on PET-MAD, where later ones have 112."], "adsorption_energy_eV": {"reaction": "cyclo[CH2CH2CH2CH2CH2](g) → cyclo[CH2CH2CH2CH2CH2]*", "rev-vdW-DF2": -0.42, "r²SCAN+rVV10": -0.41, "optB88-vdW": -0.5, "RPBE": 0.16, "range": "0.66 eV, 177% of their mean size (0.09 eV without RPBE)", "signs": "differ, but only by RPBE's"}, "formation_energy_eV": {"reaction": "5 CH4(g) → cyclo[CH2CH2CH2CH2CH2]* + 5 H2(g)", "rev-vdW-DF2": 3.04, "r²SCAN+rVV10": 3.52, "optB88-vdW": 2.98, "RPBE": 4.27, "range": "1.29 eV, 37% of their mean size (0.54 eV without RPBE)", "signs": "agree"}, "desorption": {"about": "Whole, by detailed balance with an ideal gas, assuming that every collision sticks with no barrier, on 15 sites a nm². It may react sooner. The adsorbate's atoms vibrate harmonically on a rigid slab, with imaginary modes and those under 50 cm⁻¹ raised to that, which understates the entropy of what is loosely bound.", "°C": [200, 300, 400], "rev-vdW-DF2_zero_point_change_on_adsorbing_eV": -0.01, "free_energy_of_adsorption_at_10_Pa_eV": {"rev-vdW-DF2": [0.69, 0.92, 1.14], "r²SCAN+rVV10": [0.7, 0.93, 1.15], "optB88-vdW": [0.62, 0.84, 1.06]}, "log10_rate_constant_per_s": {"rev-vdW-DF2": [11.4, 12.0, 12.4], "r²SCAN+rVV10": [11.5, 12.1, 12.5], "optB88-vdW": [10.5, 11.3, 11.8], "range": [1.0, 0.8, 0.7]}, "unbound_at_this_structure_or_too_weakly_bound_for_a_rate_in": ["RPBE"]}, "in_rev-vdW-DF2": {"bonded": "no bond to the slab", "bonds_to_the_slab_Å": "none, and the nearest contact is 2.50 Å", "own_bonds_Å": {"C1–C4": 1.55, "C4–C7": 1.54, "C7–C10": 1.53, "C1–C13": 1.54, "C10–C13": 1.53}, "bader_charge_e": -0.1, "bader_charges_e": {"C1": 0.03, "C4": 0.03, "C7": 0.03, "C10": 0.04, "C13": 0.03}, "work_function_eV": {"clean": 3.87, "with_it": 3.64}, "largest_move_of_a_slab_atom_Å": 0.04, "wavenumbers_cm-1": "24 37 48 53 62 65 80 263 533 603 740 796 840 869 883 893 932 967 1014 1028 1136 1160 1177 1189 1238 1249 1260 1274 1295 1299 1402 1422 1431 1433 1454 2784 2840 2925 2937 2946 2964 2966 2982 2987 2995", "poses_and_their_eV_above_it_on_the_structures_mesh": [["no bond to the slab", 0.0], ["no bond to the slab", 0.02]], "structure_Å": "C1 0.00 0.00 3.94; H2 0.36 0.01 4.97; H3 0.76 0.51 3.33; C4 -1.39 0.70 3.84; H5 -1.37 1.56 3.16; H6 -1.69 1.08 4.83; C7 -2.37 -0.39 3.37; H8 -3.39 -0.27 3.77; H9 -2.46 -0.34 2.26; C10 -1.71 -1.72 3.75; H11 -1.86 -1.93 4.82; H12 -2.11 -2.58 3.18; C13 -0.23 -1.45 3.46; H14 0.45 -2.17 3.94; H15 -0.06 -1.52 2.37"}, "run_times": ["a search for a fragment's poses with the learned potential PET-MAD (105 atoms): 975 s on 16 vCPUs (AMD EPYC).", "relaxations with a learned potential, and not DFT (105 atoms): 31 s on one shared H100.", "rev-vdW-DF2 relaxation of a slab, 6 runs (90 to 105 atoms): 31 to 755 s each on 16 vCPUs (AMD EPYC, Intel Xeon).", "rev-vdW-DF2 single point on a slab, with a search for lower electronic states, 3 runs (90 to 105 atoms): 22 to 587 s each on 16 vCPUs (AMD EPYC, Intel Xeon).", "r²SCAN+rVV10 single point on a slab, with a search for lower electronic states, 2 runs (90 to 105 atoms): 209 to 212 s each on 16 vCPUs (Intel Xeon).", "optB88-vdW single point on a slab, with a search for lower electronic states, 2 runs (90 to 105 atoms): 47 to 123 s each on 16 vCPUs (AMD EPYC, Intel Xeon).", "RPBE single point on a slab, with a search for lower electronic states, 2 runs (90 to 105 atoms): 93 to 205 s each on 16 vCPUs (Intel Xeon).", "rev-vdW-DF2 force constants of an adsorbate by finite differences in the DFT code, 3 runs (105 atoms): 456 to 1,081 s each on 16 vCPUs (AMD EPYC, Intel Xeon)."]}